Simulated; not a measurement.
{"formula": "SnS", "space_group": "Pnma", "property": "point defect", "of": {"defect": "Sn on S's site"}, "method": {"name": "HSE06 supercell at one k-point, with the atoms held where r²SCAN+rVV10 left them after a search in PBEsol, and corrected for its size", "program": "VASP 6.6.1, with our DFT code for the band gap and the permittivities, and pydefect 0.10.1 for the correction", "known_error": "This sort of defect wasn't checked systematically, but donors' levels deeper than 0.1 eV were 0.3 eV from measured ones on average, and anion vacancies' 0.5 eV."}, "notes": ["Charges from +4 to −2 were calculated, in a supercell of 48 atoms whose images lie 9.7 Å apart. There, at one mean-value k-point, away from Γ, VASP relaxed 23 defect structures with PBEsol, and then, with r²SCAN+rVV10, the best at each charge that the defect held. A relaxation stops, often at its first step in the second functional, once it is predicted to gain under 4 meV more in the first or 8 meV in the second, and that gain is counted. One that runs out of steps may have up to 50 meV left. The size correction (after Kumagai and Oba) uses a static permittivity of 23 to 33 by axis."], "caution": "Some of these results are doubtful; see the notes after them.", "values": {"host_band_gap_eV": 1.18, "further_charges_may_be_stable": true}, "structure": {"cell": {"a": 11.176, "b": 3.956, "c": 4.444}, "sites": [["Sn", "4c", 0.1186, 0.25, 0.1289], ["S", "4c", 0.3501, 0.25, 0.0154]], "relaxed_in": "r²SCAN+rVV10", "starting_structure": "a measured one from the Crystallography Open Database"}, "ground_state": {"method": "r²SCAN+rVV10", "program": "our DFT code", "energy_above_hull_meV_per_atom": 0, "magnetic_order": "none"}, "notes_on_the_results": {"notes": ["VASP then ran HSE06 on seven of the defect's structures and on the perfect cell, with the atoms held. Those are the states that were stable in r²SCAN or might become so, and the hybrid hasn't tested any other charge. The valence-band top is the perfect cell's highest level, moved by r²SCAN's step from its k-point to the true top, and the gap of 1.2 eV is HSE06's by our DFT code. These values leave out spin–orbit coupling, which narrows the ground state's gap by 0.02 eV.", "As the Fermi level rises through the gap, the defect's charge goes from +4 to 0, then −1, then −2. (+4/0) lies 0.31 eV above the valence-band top and 0.87 eV below the conduction-band bottom. It takes more than one electron at once (negative U), and there the charge +3 lies 0.28 eV higher, +2 lies 0.12 eV higher and +1 lies 0.03 eV higher. (0/−1) lies 0.74 eV above the valence-band top and 0.43 eV below the conduction-band bottom. (−1/−2) lies 0.84 eV above the valence-band top and 0.33 eV below the conduction-band bottom.", "Counting from the valence-band top, the study from r²SCAN+rVV10's energies, in the same gap, has (+4/+1) at 0.20 eV; (+1/0) at 0.24 eV; (0/−1) at 0.66 eV; (−1/−2) at 0.80 eV.", "At a charge of −2, it has 6 Sn at 2.84 to 3.17 Å, where S had 3 Sn at 2.64 Å. At a charge of −1, with one unpaired electron and 43% of the atoms' spin on two Sn, it has 6 Sn at 2.86 to 3.19 Å, where S had 4 Sn at 2.64 to 3.39 Å. At a charge of 0, it has 6 Sn at 2.87 to 3.20 Å, where S had 4 Sn at 2.64 to 3.39 Å. At a charge of +4, it has 2 S at 2.61 to 2.75 Å and 3 Sn at 2.99 to 3.10 Å, where S had 3 Sn at 2.64 Å, and lies 1.7 Å off the site.", "No charge more positive than +4 was calculated, though it may reach one, so a level may be missing. Only the nearest neighbours are listed, so longer bonds may be left out.", "The charge −1 is stable by only 0.05 eV, which is within this method's error, so it may not be stable at all.", "The remaining notes are on the crystal's structure and ground state.", "At its size, the gap in r²SCAN+rVV10 is typically 20 to 40% too narrow, by our tests, and can be under half the real one."]}, "run_times": {"this_property": ["Our DFT code, r²SCAN single point, 2 runs (8 atoms): 4 s (50 k-points) and 9 s (210 k-points) on 4 vCPUs (Intel Xeon 6975P-C).", "Our DFT code, r²SCAN single point with band energies, 5 runs (8 atoms): from 5 s (50 k-points, bands at 6 k-points) to 11 s (50 k-points, bands at 35 k-points) on 4 vCPUs, summing to 38 s.", "Our DFT code, HSE06 single point with band energies (8 atoms, 72 k-points, bands at 8 k-points): 2.0 min on 16 vCPUs (AMD EPYC).", "Our DFT code, r²SCAN DFPT Γ-point phonons, permittivity and Born charges with their ground state (8 atoms, 120 k-points, 360-point k-mesh for the density and further k-points of its own for the field's response): 6.5 min on 4 vCPUs (Intel Xeon Platinum 8488C).", "pydefect, finite-size charge corrections, 31 runs: 2 to 3 s each on 4 vCPUs (AMD EPYC), summing to 70 s.", "Its runs, timed or not, include those on the perfect crystal, and the semilocal search for the defect's structures."]}}